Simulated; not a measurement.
{"formula": "CrH16C8O2Br2", "space_group": "P-1", "property": "band gap", "method": {"name": "HSE06, without phonons or spin–orbit coupling", "program": "dft", "known_error": "In our tests on 44 magnetic insulators of 3d metals, HSE06 missed the measured gap, mostly an edge of absorption, by 0.7 eV on average, and was usually too wide."}, "notes": ["Whether the gap is direct is judged in the zone of the magnetic cell, which is twice as large as the crystal's primitive cell and folds its bands.", "Excitations within a partly filled d shell can absorb light far below this gap.", "The remaining notes are on the crystal's structure and ground state.", "r²SCAN+rVV10 can choose the wrong magnetic order, or give one to a crystal that really has none."], "structure": {"cell": {"a": 4.004, "b": 7.376, "c": 9.159, "alpha": 87.61, "beta": 78.24, "gamma": 87.37}, "sites": [["Cr", "1a", 0, 0, 0], ["H", "2i", 0.0728, 0.2422, 0.4534], ["H", "2i", 0.098, 0.0303, 0.6478], ["H", "2i", 0.1175, 0.4613, 0.6374], ["H", "2i", 0.1834, 0.5835, 0.9098], ["H", "2i", 0.2093, 0.3828, 0.1517], ["H", "2i", 0.3634, 0.7527, 0.4605], ["H", "2i", 0.5047, 0.5488, 0.6615], ["H", "2i", 0.5059, 0.9307, 0.6578], ["C", "2i", 0.0634, 0.642, 0.8213], ["C", "2i", 0.1862, 0.7498, 0.5682], ["C", "2i", 0.2339, 0.582, 0.6666], ["C", "2i", 0.2366, 0.9033, 0.6657], ["O", "2i", 0.1007, 0.8386, 0.8169], ["Br", "2i", 0.3901, 0.7917, 0.1277]], "relaxed_in": "r²SCAN+rVV10", "starting_structure": "a measured one from the Crystallography Open Database"}, "values": {"band_gap_eV": 3.47, "gap_type": "direct", "least_direct_gap_eV": 3.47}, "ground_state": {"method": "r²SCAN+rVV10", "program": "dft", "energy_above_hull_meV_per_atom": 140, "band_gap_eV": 1.39, "magnetic_order": "antiferromagnetic"}, "run_times": {"this_property": ["HSE06 single point with band energies (58 atoms, 18 k-points, bands at 6 k-points, spin-polarised): 50 s on 32 vCPUs (AMD EPYC)."]}}